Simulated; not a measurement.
{"formula": "Bi2ZrF11", "space_group": "Ibam", "property": "magnetic ground state among collinear orders", "method": {"name": "r²SCAN", "program": "dft", "known_error": "On oxides and halides that come out as metals without a U in our tests, it told rightly whether a magnet has a net moment or is an antiferromagnet in 25 of 44, and gave moments to 32 of 38 that have no magnetic order. Its competing phases and elements may have used any of our builds. Put on one zero, their energies agreed within 0.13 meV per atom in nine of ten, but about one magnetic run in fifty ended in another state."}, "notes": ["The values leave out spin–orbit coupling."], "caution": "Some of these results are doubtful; see the notes after them.", "values": {"magnetic_order": "none", "kind_of_order_is_decided_in_this_method": true, "net_moment_μB_per_formula_unit": 0.0}, "structure": {"cell": {"a": 8.164, "b": 10.231, "c": 10.512}, "sites": [["Bi", "8j", 0.1447, 0.316, 0], ["Zr", "4a", 0, 0, 0.25], ["F", "4d", 0.5, 0, 0], ["F", "8j", 0.1299, 0.7153, 0], ["F", "16k", 0.0948, 0.1699, 0.1509], ["F", "16k", 0.1944, 0.0642, 0.363]], "relaxed_in": "r²SCAN", "starting_structure": "a calculated one from the Alexandria database"}, "ground_state": {"method": "r²SCAN", "program": "dft", "energy_above_hull_meV_per_atom": 83}, "notes_on_the_results": {"notes": ["No lower state came from starting with parallel or opposed spins.", "The ground state's Fermi level lies about 0.6 eV below a gap of about 4.4 eV, with 2 holes between them for every 28 atoms.", "By the formula's charges, its Bi has a partly filled s shell, so in the real crystal those ions may split into two valences and open a gap. In our tests BaBiO₃, SrBiO₃ and BiO₂ were metals with one Bi site, but had gaps in lower forms with two."]}}